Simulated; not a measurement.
{"formula": "Sr6BiSb2P", "space_group": "P2_1/c", "property": "electric field gradients and quadrupole couplings", "method": {"name": "r²SCAN+rVV10", "program": "dft", "known_error": "In our tests on 74 crystals, 83 quadrupole couplings of various elements lay typically 10% from the measured ones, and within 25% four times in five, though small ones can be far off."}, "notes": ["The gradients are for atoms at rest. Vzz is the tensor's principal value of largest size. A coupling is the size of eQVzz/h, for the isotope's tabulated quadrupole moment Q (Stone, IAEA, INDC(NDS)-0833, 2021, and for Bi arXiv:2503.19488). A site's number counts its element's sites in the structure's order. The gradients are calculated with harder PAW data than usual, which can change the gradients at elements other than Bi by about a tenth.", "Spin–orbit coupling is left out, which can move the gradients at and beside Bi and Sb. In our tests it moved some heavy elements' by next to nothing, and Bi's in Bi₂Se₃ by over half.", "The remaining notes are on the crystal's structure and ground state.", "Without spin–orbit coupling, the gap in r²SCAN+rVV10 of a compound of Pb, Bi or Po can be far wider than the real one, as it is in PbTe and Bi₂Te₃.", "With spin–orbit coupling a gap in r²SCAN+rVV10 is usually too narrow, so it needn't be nearer the real one than the gap without."], "caution": "Some of these results are doubtful; see the notes after them.", "structure": {"cell": {"a": 8.002, "b": 8.583, "c": 13.835, "beta": 124.78}, "sites": [["Sr", "4e", 0.1321, 0.178, 0.4358], ["Sr", "4e", 0.25, 0.7016, 0.4243], ["Sr", "4e", 0.4055, 0.0726, 0.2612], ["Bi", "2a", 0, 0, 0], ["Sb", "4e", 0.2207, 0.0779, 0.7463], ["P", "2d", 0.5, 0, 0.5]], "relaxed_in": "r²SCAN+rVV10", "starting_structure": "a calculated one from the Alexandria database"}, "values": {"sites": {"Sr1": {"Vzz_1e21_V_per_m2": -8.21, "asymmetry": 0.55, "isotope": "87Sr", "quadrupole_coupling_size_MHz": 60.5, "highest_NQR_line_MHz": 9.84}, "Sr2": {"Vzz_1e21_V_per_m2": -8.24, "asymmetry": 0.53, "isotope": "87Sr", "quadrupole_coupling_size_MHz": 60.8, "highest_NQR_line_MHz": 9.9}, "Sr3": {"Vzz_1e21_V_per_m2": 8.08, "asymmetry": 0.25, "isotope": "87Sr", "quadrupole_coupling_size_MHz": 59.6, "highest_NQR_line_MHz": 9.88}, "Bi": {"Vzz_1e21_V_per_m2": 23.6, "asymmetry": 0.61, "Vzz_axis": "at 65° to its shortest bond (to Sr)", "isotope": "209Bi", "quadrupole_coupling_size_MHz": 241, "highest_NQR_line_MHz": 38.9}, "Sb": {"Vzz_1e21_V_per_m2": -6.4, "asymmetry": 0.6, "isotope": "121Sb", "quadrupole_coupling_size_MHz": 84.1, "highest_NQR_line_MHz": 23.8}, "P": {"Vzz_1e21_V_per_m2": 1.91, "asymmetry": 0.83}}}, "ground_state": {"method": "r²SCAN+rVV10", "program": "dft", "energy_above_hull_meV_per_atom": 70, "magnetic_order": "none"}, "notes_on_the_results": {"notes": ["By Löwdin's projections, Bi's p orbital along the axis of Vzz holds 1.33 electrons, and the two across it 1.37 each on average. These counts move charge from anions to cations, so they compare only between sites with like neighbours, and to about 0.03 electron. In our tests an imbalance of under 0.2 electron followed the gradient poorly.", "Where the asymmetry is near 1, Vzz's sign and axis say little."]}, "run_times": {"this_property": ["r²SCAN+rVV10 single point with electric field gradients (20 atoms, 60 k-points, 800 eV cutoff): 59 s on 16 vCPUs (AMD EPYC).", "r²SCAN+rVV10 single point (20 atoms, 60 k-points): 32 s on 16 vCPUs (AMD EPYC).", "Together these used 24 vCPU-minutes."]}}